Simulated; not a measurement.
{"formula": "La2FeSi3", "space_group": "Fmmm", "property": "altermagnetism and spin splitting", "method": {"name": "r²SCAN", "program": "dft", "known_error": "Its classing of a given order agreed with a second analysis for all 137 antiferromagnets in our tests, so it is as sure as the calculated order and structure."}, "notes": ["In the calculated order, spins are opposed in all of the Fe–Fe pairs at 4.72 Å and in none at 4.80 Å. The real crystal's pattern can be another.", "The remaining notes are on the crystal's structure and ground state.", "r²SCAN puts the magnetic metals Cr, Fe and Co too low in energy beside many of their compounds, so one that has been made can seem unstable, most of all where that element is among its competing phases.", "r²SCAN can give a metal moments that are too large, or that the real one lacks, and can choose the wrong order."], "values": {"is_altermagnet": false, "largest_spin_moment_within_a_sphere_μB": 2.44}, "structure": {"cell": {"a": 8.293, "b": 8.805, "c": 14.304}, "sites": [["La", "8f", 0.25, 0.25, 0.25], ["La", "8h", 0, 0.2466, 0], ["Fe", "8i", 0, 0, 0.3349], ["Si", "8i", 0, 0, 0.1705], ["Si", "16n", 0.2439, 0, 0.4151]], "relaxed_in": "r²SCAN", "starting_structure": "a guess, made by putting other elements into a known structure and scaling its cell"}, "ground_state": {"method": "r²SCAN", "program": "dft", "energy_above_hull_meV_per_atom": 5, "magnetic_order": "antiferromagnetic"}, "notes_on_the_results": {"notes": ["It isn't an altermagnet, since a translation takes one spin's atoms to the other's, which makes the two spins' bands the same at every k-point. None of the orders that were searched is one."]}}